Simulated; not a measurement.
{"formula": "LaMgSn2", "space_group": "P4/mmm", "property": "Bader charges", "method": {"name": "r²SCAN, with Bader's analysis of the density", "program": "our DFT code", "known_error": "In our tests on over 100 crystals, our DFT code's and VASP's mean charges of an element differed by 0.01 e in the median, and by about 0.3 e at most, in perchlorates, where our DFT code's match a calculation with all the electrons."}, "notes": ["A Bader charge is not an oxidation state: in a salt it's usually smaller, and in an alloy it also counts how the atoms share the space.", "Our own script averages the atoms' charges, and gives any maximum of the density on a bond between two like atoms of a non-metal or metalloid to those atoms.", "Electrons between the atoms, as in an electride, count as an atom's unless the density has a maximum there.", "The values leave out spin–orbit coupling."], "caution": "The crystal's structure or ground state is in some doubt; see the notes after the results.", "values": {"mean_charges_e": {"La": 1.21, "Mg": 1.25, "Sn": -1.23}, "mean_basin_volumes_Å3": {"La": 24.0, "Mg": 10.3, "Sn": 36.8}}, "structure": {"cell": {"a": 4.877, "c": 4.537}, "sites": [["La", "1a", 0, 0, 0], ["Mg", "1c", 0.5, 0.5, 0], ["Sn", "2e", 0, 0.5, 0.5]], "relaxed_in": "r²SCAN", "starting_structure": "a calculated one from the Alexandria database"}, "ground_state": {"method": "r²SCAN", "program": "our DFT code", "energy_above_hull_meV_per_atom": 63, "magnetic_order": "none"}, "notes_on_the_results": {"notes": ["The remaining notes are on the crystal's structure and ground state.", "Another structure of this formula, one from OQMD in space group I-42m, lies 51 meV per atom below the crystal."]}, "run_times": {"this_property": ["Our DFT code, r²SCAN single point with Bader charges (4 atoms, 1,960 k-points): 22 s on 4 vCPUs (Intel Xeon)."]}}